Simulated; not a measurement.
{"material": "amorphous Si₄₂Hf₃₂Ge₂₆ oxide", "nominal_atomic_percent": {"Ge": 8.67, "Hf": 10.67, "O": 66.67, "Si": 14.0}, "how_its_cells_were_made": "The learned potential PET-MAD-S 1.6 cooled 6 melts of about 100 atoms (starting temperature 4200 to 4500 K) at 92 to 99 K/ps, with its pressure corrected to DFT's, to 45% of their starting temperature, and then to 300 K in a few ps. VASP, in r²SCAN+rVV10 without spin, then relaxed each glass's atoms and volume at 0 K. Springs kept the hot anions from pairing. So fast a quench leaves more disorder than a real glass has, and the composition may really crystallise or unmix.", "cell": "Number 6 of 6. One cell's values scatter about the glass's.", "atoms_in_the_cell": {"Ge": 8, "Hf": 10, "O": 64, "Si": 14}, "structure": {"method": "A learned potential's quench, last relaxed in r²SCAN+rVV10 by our DFT code.", "cubic_cell_side_angstrom": 10.881, "positions_angstrom": {"Ge": [[4.8, 1.01, 8.31], [1.19, 5.7, 6.21], [5.8, 9.09, 9.5], [3.81, 6.83, 4.48], [0.05, 4.04, 9.63], [8.1, 8.31, 7.13], [10.85, 1.33, 6.83], [4.24, 10.84, 5.16]], "Hf": [[8.59, 0.13, 4.79], [1.8, 1.57, 3.0], [7.12, 3.58, 3.46], [8.58, 9.48, 0.84], [1.93, 8.68, 6.62], [2.32, 2.3, 10.66], [6.07, 3.99, 7.89], [5.37, 4.99, 0.4], [3.88, 3.32, 4.87], [10.88, 7.25, 9.32]], "O": [[4.09, 3.15, 0.21], [0.04, 5.42, 4.95], [0.82, 8.22, 2.77], [4.69, 7.87, 9.96], [1.53, 3.34, 8.87], [0.58, 2.03, 1.36], [10.42, 9.25, 10.18], [0.76, 0.71, 10.19], [7.35, 9.28, 10.18], [5.65, 2.79, 4.62], [9.93, 2.72, 10.18], [5.71, 3.59, 1.94], [0.85, 2.99, 4.09], [9.28, 0.51, 0.68], [4.87, 0.25, 6.75], [1.15, 4.21, 0.22], [9.61, 9.82, 3.38], [0.71, 6.99, 7.26], [8.04, 1.71, 5.93], [5.35, 7.34, 5.43], [10.29, 5.33, 8.78], [7.85, 6.93, 6.11], [2.67, 8.21, 0.78], [10.4, 0.68, 5.3], [10.17, 0.35, 8.13], [9.13, 3.62, 4.56], [4.05, 5.18, 4.25], [6.17, 6.57, 1.21], [1.87, 6.01, 2.1], [7.18, 7.36, 3.52], [2.38, 6.86, 5.48], [7.59, 1.36, 3.3], [6.37, 4.67, 9.67], [5.15, 5.77, 7.44], [8.06, 9.71, 6.16], [10.8, 6.41, 0.3], [6.31, 8.27, 7.85], [6.69, 5.06, 4.73], [7.09, 10.02, 2.01], [3.39, 3.05, 2.85], [3.25, 1.3, 4.6], [3.23, 1.73, 8.85], [3.64, 5.79, 10.85], [5.36, 1.13, 1.85], [7.81, 4.11, 7.01], [3.02, 1.27, 1.31], [10.17, 2.95, 6.97], [3.21, 9.48, 5.25], [1.69, 1.61, 6.86], [7.92, 5.07, 2.35], [6.07, 2.12, 8.56], [10.56, 4.66, 2.44], [9.22, 7.96, 8.32], [5.68, 10.63, 4.15], [1.99, 7.21, 9.42], [2.05, 4.22, 6.53], [1.23, 10.66, 3.27], [3.55, 7.78, 3.1], [1.32, 9.65, 8.27], [8.63, 7.59, 1.39], [0.48, 9.01, 5.28], [3.73, 8.1, 7.43], [4.06, 3.1, 7.01], [4.9, 10.56, 9.44]], "Si": [[3.23, 7.29, 10.43], [0.21, 10.36, 9.18], [2.19, 7.61, 2.19], [10.63, 4.16, 3.98], [10.43, 1.48, 0.25], [6.38, 0.34, 2.78], [0.61, 5.38, 1.31], [6.87, 6.61, 4.89], [2.48, 2.86, 7.57], [5.06, 7.32, 7.18], [0.28, 9.44, 3.73], [4.41, 2.44, 1.7], [7.54, 6.63, 2.07], [8.74, 3.12, 6.19]]}}, "density": {"method": "The volume that VASP's r²SCAN+rVV10 gave after the learned potential's quench.", "known_error": "It was 4% from the measured density (root mean square) in 45 oxide glasses and dense films.", "g_per_cm3": 4.88}, "thermal_conductivity": {"method": "Calculated by the harmonic theory of Allen and Feldman, in r²SCAN+rVV10 without spin, by our plane-wave PAW DFT code. That relaxed the cell's atoms again at its volume, to 0.003 eV/Å, and found its force constants by perturbation theory, at 500 eV and Γ. They were interpolated to 4×4×4 wavevectors, with the long-ranged forces of the Born charges. A mode's diffusivity sums its couplings to the others by the heat flux, and we gave that sum's delta function a Gaussian's standard deviation of 1.4 meV, which is four spacings of the lower half of the modes. The modes have Bose–Einstein statistics, and the structure is frozen at every temperature. Anharmonicity, the long free paths of sound waves, any electrons' heat and a film's interfaces are left out.", "known_error": "It usually reads low, and it failed its check on films. For about 55 bulk oxide glasses at room temperature, it gave a median 0.8 of the measured value, and 0.65 to 1.1 for eight in ten. About a quarter of those were measured as diffusivities, which we multiplied by our own heat capacities. For 19 oxide and nitride films the median was 0.8 too, but that range was 0.5 to 1.6, and it predicted the changes between one laboratory's films no better than assuming none. In–Zn and In–Ga–Zn oxides read 0.45 to 0.75, and no oxide of Hf or Zr could be checked. Other temperatures are nearly unchecked, and the cold values can be much lower still, as Si₃N₄'s was at 100 K.", "at_300_k_w_per_m_k": 0.616, "along_x_y_and_z_at_300_k_w_per_m_k": [0.537, 0.618, 0.694], "by_temperature_w_per_m_k": {"100 K": 0.346, "150 K": 0.454, "200 K": 0.525, "250 K": 0.577, "300 K": 0.616, "400 K": 0.671, "500 K": 0.706, "600 K": 0.729}}, "dielectric_response": {"method": "Perturbation theory in r²SCAN+rVV10 by our DFT code, on a shifted 2×2×2 mesh, with the ions' part from the harmonic modes at Γ. One soft mode can dominate that part in a cell.", "known_error": "These weren't themselves checked against measurements. In 356 oxide cells both constants were a median 2% above those of a method in VASP, whose static constant erred by about 25% against measured oxides. That one was 1.6 to 1.8 times too high for five of nine films with much La or Zr, and only 0.4 to 0.6 of the four highest measured constants, those of Nb₂O₅, SrTa₂O₆, LaLuO₃ and a bismuth borate.", "electronic_dielectric_constant": 3.01, "static_dielectric_constant": 9.25, "mean_born_charges_e": {"Ge": 3.48, "Hf": 4.64, "O": -1.91, "Si": 3.45}}, "run_times": ["r²SCAN+rVV10 relaxation, perturbation theory with a field and Allen–Feldman sums in our DFT code (96 atoms): 450 s on 16 vCPUs (AMD EPYC)."]}